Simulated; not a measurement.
{"material": "amorphous Ti₆₁Ta₂₈Nb₆Ba₅ oxide", "nominal_atomic_percent": {"Ba": 1.6, "Nb": 1.92, "O": 67.95, "Ta": 8.97, "Ti": 19.55}, "how_its_cells_were_made": "The learned potential PET-MAD-S 1.6 cooled 6 melts of about 99 atoms (starting temperature 3600 to 4200 K) at 80 to 93 K/ps, with its pressure corrected to DFT's, to 45% of their starting temperature, and then to 300 K in a few ps. VASP, in r²SCAN+rVV10 without spin, then relaxed each glass's atoms and volume at 0 K. Springs kept the hot anions from pairing. So fast a quench leaves more disorder than a real glass has, and the composition may really crystallise or unmix.", "cells": 6, "density": {"method": "The volume that VASP's r²SCAN+rVV10 gave after the learned potential's quench.", "known_error": "It was 4% from the measured density (root mean square) in 45 oxide glasses and dense films.", "g_per_cm3": 5.31}, "thermal_conductivity": {"method": "Calculated by the harmonic theory of Allen and Feldman, in r²SCAN+rVV10 without spin, by our plane-wave PAW DFT code. That relaxed each cell's atoms again at its volume, to 0.003 eV/Å, and found its force constants by perturbation theory, at 500 eV and Γ. They were interpolated to 4×4×4 wavevectors, with the long-ranged forces of the Born charges. A mode's diffusivity sums its couplings to the others by the heat flux, and we gave that sum's delta function a Gaussian's standard deviation of 1.2 meV, which is four spacings of the lower half of the modes. The modes have Bose–Einstein statistics, and the structure is frozen at every temperature. Anharmonicity, the long free paths of sound waves, any electrons' heat and a film's interfaces are left out.", "known_error": "It usually reads low, and it failed its check on films. For about 55 bulk oxide glasses at room temperature, it gave a median 0.8 of the measured value, and 0.65 to 1.1 for eight in ten. About a quarter of those were measured as diffusivities, which we multiplied by our own heat capacities. For 19 oxide and nitride films the median was 0.8 too, but that range was 0.5 to 1.6, and it predicted the changes between one laboratory's films no better than assuming none. In–Zn and In–Ga–Zn oxides read 0.45 to 0.75, and no oxide of Hf or Zr could be checked. Other temperatures are nearly unchecked, and the cold values can be much lower still, as Si₃N₄'s was at 100 K.", "numerical_tests": "In tests on three to fourteen oxide cells each, other k-points, a higher cutoff or HSE06 moved the value at 300 K by under 2%. Twice the atoms moved Al₂O₃'s by 2%, and SiO₂'s by −1 ± 8%. VASP's force constants, with our own sum, agreed within 3% in two cells.", "cautions": ["Some of these results are doubtful; see the notes after them."], "at_300_k_w_per_m_k": 0.853, "its_standard_error_over_the_cells": 0.02, "by_cell_at_300_k_w_per_m_k": {"1": 0.919, "2": 0.831, "3": 0.847, "4": 0.851, "5": 0.867, "6": 0.806}, "thermal_diffusivity_at_300_k_mm2_per_s": 0.356, "by_temperature_w_per_m_k": {"100 K": 0.403, "150 K": 0.571, "200 K": 0.696, "250 K": 0.787, "300 K": 0.853, "400 K": 0.939, "500 K": 0.989, "600 K": 1.02}, "notes_on_the_results": {"cautions": ["In cell 6, some interpolated modes away from Γ are imaginary, and are left out."]}}, "minimum_thermal_conductivity": {"method": "Cahill and Pohl's formula, for comparison, with the speeds of sound from Voigt's averages of VASP's r²SCAN+rVV10 elastic constants. For those a learned potential proposed how the ions follow a strain.", "known_error": "For about 75 oxides and nitrides, the value at 300 K was a median 1.0 times the measured one, and 0.7 to 1.6 for eight in ten. Such cells' Young's moduli average about a fifth under the measured ones, so the speeds are probably a tenth low.", "longitudinal_and_transverse_speeds_km_per_s": [5.02, 2.72], "at_300_k_w_per_m_k": 0.96, "at_high_temperature_w_per_m_k": 1.1}, "thermodynamics": {"method": "Our harmonic sums over the same r²SCAN+rVV10 modes of our DFT code, at constant volume.", "known_error": "They weren't checked against measurements. They leave out anharmonicity, expansion, the glass transition and the configurational entropy.", "heat_capacity_j_per_g_k": {"100 K": 0.178, "150 K": 0.274, "200 K": 0.35, "250 K": 0.408, "300 K": 0.452, "400 K": 0.508, "500 K": 0.541, "600 K": 0.562}, "vibrational_entropy_at_300_k_j_per_k_and_mole_of_atoms": 18.7, "zero_point_energy_mev_per_atom": 72.8}, "vibrations": {"method": "Our sums over the same harmonic r²SCAN+rVV10 modes and Allen–Feldman diffusivities of our DFT code, with the cells pooled. A participation ratio is 1 where all atoms share a mode's energy equally.", "known_error": "They weren't checked against measurements. In four cells of various glasses, VASP's wavenumbers agreed within about 5 cm⁻¹ (root mean square). So small a cell describes the lowest band poorly, and overstates a localised mode's participation ratio.", "columns": ["per cent of the modes", "their mean diffusivity in mm²/s", "per cent of the conductivity at 300 K", "their mean participation ratio at Γ", "per cent of the infrared intensity at Γ, by the Born charges of every cell"], "by_wavenumber_per_cm": {"0 to 100": [8.4, 0.558, 17.8, 0.19, 0.8], "100 to 200": [15.9, 0.409, 23.8, 0.39, 4.7], "200 to 300": [17.3, 0.362, 21.3, 0.43, 13.7], "300 to 400": [14.3, 0.308, 13.5, 0.42, 15.7], "400 to 500": [13.1, 0.269, 9.3, 0.36, 19.9], "500 to 600": [11.2, 0.269, 6.7, 0.32, 20.0], "600 to 700": [8.5, 0.248, 3.9, 0.27, 15.8], "700 to 800": [4.3, 0.256, 1.6, 0.23, 4.5], "800 to 900": [4.6, 0.324, 1.7, 0.21, 3.3], "900 to 1000": [2.3, 0.217, 0.4, 0.12, 1.6], "1000 to 1100": [0.1, 0.002, 0.0, 0.06, 0.0]}}, "dielectric_response": {"method": "Perturbation theory in r²SCAN+rVV10 by our DFT code, on a shifted 2×2×2 mesh, with the ions' part from the harmonic modes at Γ. One soft mode can dominate that part in a cell, so these are medians over every cell.", "known_error": "These weren't themselves checked against measurements. In 356 oxide cells both constants were a median 2% above those of a method in VASP, whose static constant erred by about 25% against measured oxides. That one was 1.6 to 1.8 times too high for five of nine films with much La or Zr, and only 0.4 to 0.6 of the four highest measured constants, those of Nb₂O₅, SrTa₂O₆, LaLuO₃ and a bismuth borate.", "electronic_dielectric_constant": 4.9, "static_dielectric_constant": 24.7, "mean_born_charges_e": {"Ba": 3.0, "Nb": 6.48, "O": -2.57, "Ta": 6.37, "Ti": 5.14}}, "run_times": ["r²SCAN+rVV10 relaxation, perturbation theory with a field and Allen–Feldman sums in our DFT code, 6 runs (96 to 101 atoms): 519 to 619 s each on 16 vCPUs (AMD EPYC)."]}